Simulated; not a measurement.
{"formula": "Ba5MgZn4", "space_group": "P4/mmm", "property": "optical response and colour of a metal", "method": {"name": "r²SCAN", "program": "dft", "known_error": "In our tests on 21 metals, its reflectance near 633 nm missed the measured one by 4 percentage points in the median, but by 19 to 28 in copper, TiN and AuAl₂, and in an earlier test by 38 in VN."}, "notes": ["The spectrum is that of independent particles, without local fields or spin–orbit coupling. The free electrons' damping isn't calculated, but taken as 0.1 eV. The transitions between bands are smeared by 0.1 eV, and their lifetimes, which would smooth peaks and dips, are left out.", "A reflectance is a flat surface's at normal incidence, and the colour is that of its mirror reflection in daylight. They and ε are means over polarisations. The film is free-standing and has that mean ε, and the sunlight is AM1.5G. The sphere is far smaller than the wavelength, and a value for a range is a mean over photon energy. The dip is the lowest clear local minimum from 390 to 750 nm, and its place is only rough.", "The lowest plasmon is taken as the first energy at which ε₁ rises through zero with an ε₂ under 2, or under 5 if that zero is sharp. The strongest peak of energy loss can lie far higher. Over 8 eV ε₁ often grazes zero, so the plasmon can be many eV wide, and another zero could have counted. Its energy hasn't been tested against measurement."], "structure": {"cell": {"a": 4.106, "c": 20.998}, "sites": [["Ba", "1a", 0, 0, 0], ["Ba", "2g", 0, 0, 0.1938], ["Ba", "2g", 0, 0, 0.3852], ["Mg", "1d", 0.5, 0.5, 0.5], ["Zn", "2h", 0.5, 0.5, 0.0961], ["Zn", "2h", 0.5, 0.5, 0.2921]], "relaxed_in": "r²SCAN", "starting_structure": "a calculated one from the Alexandria database"}, "values": {"unscreened_plasma_energy_of_free_electrons_eV": 4.17, "least_unscreened_plasma_energy_over_polarisations_eV": 3.81, "polarisation_of_plasmon_and_onset": "across c", "lowest_plasmon_eV": 8.27, "interband_onset_eV": null, "reflectance_percent": {"450 nm": 60, "550 nm": 60, "633 nm": 52, "650 nm": 51}, "permittivity_at_633_nm": {"ε1": -3.1, "ε2": 13}, "dip_in_reflectance": {"wavelength_nm": 670, "reflectance_percent": 51}, "interband_ε2": {"0.5 eV": 40, "0.75 eV": 31, "1 eV": 24, "1.25 eV": 16, "1.5 eV": 10, "2 eV": 13, "3 eV": 4.1, "5 eV": 2.5}, "plasmonic_quality_−ε1/ε2_at_633_nm": 0.23, "colour_CIELAB": {"L*": 81, "a*": -6, "b*": -2, "C*": 6}, "sunlight_absorbed_by_an_opaque_piece_percent": 37, "daylight_through_a_10_nm_film_percent": 34, "width_of_hyperbolic_range_eV": 0.0, "absorption_of_a_small_sphere_in_water_um2_per_um3": {"400 to 700 nm": 36, "700 to 1350 nm": 8.7}, "mean_interband_ε2_from_800_to_2500_nm": 23}, "ground_state": {"method": "r²SCAN", "program": "dft", "energy_above_hull_meV_per_atom": 34, "magnetic_order": "none"}, "notes_on_the_results": {"notes": ["The free electrons' plasma energy is 4.17 eV (4.3 across c and 3.8 along c). The plasmon is given for light polarised across c, where the crystal conducts best. That polarisation's ε₁ first rises through zero at 3.60 eV, but with an ε₂ of 3.5 that is too damped to count as a plasmon. With such a loss a zero counts only if its width is under a fifth of its energy, and this one's width is 1.23 eV. The lowest zero that is sharp, or has little loss, is the plasmon at 8.27 eV. By axis, the lowest plasmons are: none under 8 eV (a zero at 3.60 eV is too damped) across c and 3.53 eV along c.", "Up to 8 eV, the mean ε₂ of the transitions between bands has local peaks of 13 at 2.1 eV and 6.7 at 4.0 eV. For light polarised across c, the ε₂ of the transitions between bands is already over 1 at 0.3 eV, the lowest energy that is looked at, so no onset is given. A clear window, in which it stays under 1 just above the plasmon, is looked for only where the plasmon lies under 5 eV.", "Between 0.5 and 5 eV, a small sphere of it in water absorbs with its most prominent peak at 3.33 eV, where its cross-section for each volume is 100 μm² per μm³ and ε is −2.4 + 2.6i. By 5 eV that cross-section has risen further, to 170. The sphere's plasmon needs ε₁ near −3.5 and a small ε₂.", "From 3.94 eV to 4.01 eV, ε₁ is negative for one polarisation and positive for another. But to count as hyperbolic it has to be larger in size than ε₂ in both, and no such range is 0.05 eV wide. Within that stretch it comes nearest at 3.97 eV, where ε is −0.33 + 6.4i across c and 0.39 + 6.3i along c."]}, "run_times": {"this_property": ["r²SCAN single point with independent-particle optics (10 atoms, 256 k-points, 128-point k-mesh for the optics, 178 bands, k·p interpolation between the k-points): 2.2 min on 4 vCPUs (AMD EPYC)."]}}